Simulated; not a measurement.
{"formula": "Cu2MgSiSe4", "space_group": "I-42m", "property": "large polarons", "method": {"name": "r²SCAN, by Fröhlich's model and Feynman's solution of it, from the band masses, the Born charges and the vibrations at Γ", "program": "dft", "known_error": "In our tests on six simple semiconductors and halides, the electrons' coupling lay within 20% of the value that follows from measurements in five (listed by Devreese, arXiv:cond-mat/0004497) and was half of it in CuCl (whose measured phonon we took from memory), and holes, edges of d or f bands and compounds of Pb, Bi or Po weren't tested."}, "notes": ["Spin–orbit coupling is left out. Where an edge is made of the levels of Se, other than s levels, it can change that carrier's mass severalfold, and the other values change with the mass.", "Masses are in electron masses, at the polar phonons' energy from each band edge, and α is the Fröhlich coupling. The model leaves out short-range forces, which can trap a carrier whatever its α.", "The remaining notes are on the crystal's structure and ground state.", "r²SCAN puts Cu's and Ag's filled d levels too high, so such a compound's gap is typically 0.6 to 1.1 eV too narrow, and can close."], "caution": "Some of these results are doubtful; see the notes after them.", "structure": {"cell": {"a": 5.681, "c": 10.869}, "sites": [["Cu", "4d", 0, 0.5, 0.25], ["Mg", "2a", 0, 0, 0], ["Si", "2b", 0, 0, 0.5], ["Se", "8i", 0.228, 0.228, 0.3718]], "relaxed_in": "r²SCAN", "starting_structure": "a calculated one from the Open Quantum Materials Database"}, "values": {"electron_frohlich_coupling": 0.247, "electron_polaron_binding_meV": 9.1, "electron_polaron_mass_m_e": 0.17, "hole_frohlich_coupling": 0.527, "hole_polaron_binding_meV": 19, "hole_polaron_mass_m_e": 0.87, "mean_longitudinal_polar_phonon_meV": 37}, "ground_state": {"method": "r²SCAN", "program": "dft", "energy_above_hull_meV_per_atom": 15, "magnetic_order": "none"}, "notes_on_the_results": {"notes": ["ε∞ is 7.19 and ε₀ is 9.25, and 1/ε∞ − 1/ε₀, as a mean over directions, is 0.0310. The longitudinal polar modes that screen most lie between 21 and 53 meV.", "Electrons, at Γ: the conductivity mass is 0.16, and α uses ⟨√m⟩² = 0.17. Summed over the polar modes, α is 0.25, and with a mean phonon of 37 meV the length √(ħ/2mω) is 25.1 Å. The polaron is bound by 9.1 meV, and its mass is 0.17.", "Holes, at Γ: the conductivity mass is 0.79, and α uses ⟨√m⟩² = 0.75, over 2 bands. Summed over the polar modes, α is 0.53, and with a mean phonon of 37 meV the length √(ħ/2mω) is 11.8 Å. The polaron is bound by 19.5 meV, and its mass is 0.87. By direction and band, the masses run from about 0.20 to 3.3 or more, so one mass stands for them only roughly.", "With so narrow a calculated gap, ε∞ and a light band's mass can be far off, and the polarons' values with them."]}, "run_times": {"this_property": ["r²SCAN DFPT Γ-point phonons, permittivity and Born charges with their ground state (8 atoms, 147 k-points, further k-points of its own for the field's response): 39 s on 16 vCPUs (AMD EPYC).", "r²SCAN single point with band energies, 2 runs (8 atoms, 75 k-points): 8 s (bands at 5 k-points) and 13 s (bands at 49 k-points) on 4 vCPUs (AMD EPYC).", "Together these used 12 vCPU-minutes."]}}